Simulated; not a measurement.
{"formula": "ScTi4Ir5", "space_group": "P4/mmm", "property": "relaxed structure and formation energy", "method": {"name": "r²SCAN", "program": "dft", "known_error": "On alloys and other crystals with few anions or none in our tests, it missed measured formation enthalpies by 0.05 eV per atom and volumes by 1.5% on average. Its competing phases and elements may have used any of our builds. Put on one zero, their energies agreed within 0.13 meV per atom in nine of ten, but about one magnetic run in fifty ended in another state."}, "notes": ["A learned potential took the relaxation's first steps, and DFT finished it. No distortion of lower symmetry was looked for, except any that an order of spins or orbitals brings, so the crystal may be unstable against one.", "The values with spin–orbit coupling rest on a further run, with no atom moved. All the others leave it out.", "The hull is built from a list of measured and predicted phases of these elements, in the same method. Most of those were relaxed by a learned potential and then loosely by DFT, which in a few left the potential's cell as it was.", "In our tests the cohesive energies of 22 transition metals missed by 0.4 eV per atom on average, and a compound carries its elements' errors in proportion.", "The states at the Fermi level are averaged over about 0.1 eV.", "A label such as Ti1 counts that element's sites, in the structure's order.", "The formation energy is relative to hcp Sc (ferromagnetic in r²SCAN, unlike the real metal; the moments lower that metal by about 40 meV per Sc atom), ω-Ti (lower in r²SCAN than its usual form) and fcc Ir.", "Our list of phases has no other structure of this formula, so none was compared."], "values": {"formation_energy_eV_per_atom": -0.962, "energy_above_hull_meV_per_atom": 27, "cohesive_energy_eV_per_atom": 6.8, "band_gap_eV": 0.0, "states_at_fermi_level_per_eV_per_atom": 0.81, "unenhanced_sommerfeld_coefficient_mJ_per_K2_per_mol_of_atoms": 1.92, "density_g_per_cm3": 13.05, "volume_Å3_per_atom": 15.24, "magnetic_order": "none", "formation_energy_with_spin_orbit_eV_per_atom": -0.954, "band_gap_with_spin_orbit_eV": 0.0, "states_at_fermi_level_with_spin_orbit_per_eV_per_atom": 0.82, "dimensions_of_bonding": 3, "is_polar": false, "nearest_neighbours_Å": {"Ti–Ir": 2.62, "Sc–Ir": 2.86}, "neighbours": {"Sc": "8 Ir at 2.86 Å, 4 Sc at 2.97 Å and 2 Ti at 3.51 Å", "Ti1": "8 Ir (4 at 2.62 and 4 at 2.70 Å), 5 Ti (4 at 2.97 and 1 at 3.42 Å) and 1 Sc at 3.51 Å", "Ti2": "8 Ir at 2.71 Å and 6 Ti (4 at 2.97 and 2 at 3.42 Å)", "Ir1": "8 Ti at 2.71 Å and 4 Ir at 2.97 Å [cuboctahedron]", "Ir2": "4 Ti at 2.62 Å, 4 Sc at 2.86 Å and 4 Ir at 2.97 Å", "Ir3": "8 Ti (4 at 2.70 and 4 at 2.71 Å) and 4 Ir at 2.97 Å"}, "lowest_mixture_of_other_formulas": [{"formula": "TiIr", "space_group": "Cmmm", "share_of_atoms": 0.8, "formation_energy_eV_per_atom": -0.957, "structure_is_from": "OQMD"}, {"formula": "ScIr", "space_group": "Pm-3m", "share_of_atoms": 0.2, "formation_energy_eV_per_atom": -1.122, "structure_is_from": "the Materials Project"}], "energy_above_that_mixture_meV_per_atom": 27}, "structure": {"cell": {"a": 2.971, "c": 17.268}, "sites": [["Sc", "1a", 0, 0, 0], ["Ti", "2g", 0, 0, 0.2031], ["Ti", "2g", 0, 0, 0.4009], ["Ir", "1d", 0.5, 0.5, 0.5], ["Ir", "2h", 0.5, 0.5, 0.112], ["Ir", "2h", 0.5, 0.5, 0.3014]], "relaxed_in": "r²SCAN", "before_relaxation": {"source": "a calculated one from the Alexandria database", "space_group": "P4/mmm", "cell": {"a": 2.961, "c": 17.674}, "sites": [["Sc", "1a", 0, 0, 0], ["Ti", "2g", 0, 0, 0.203], ["Ti", "2g", 0, 0, 0.4007], ["Ir", "1d", 0.5, 0.5, 0.5], ["Ir", "2h", 0.5, 0.5, 0.1121], ["Ir", "2h", 0.5, 0.5, 0.302]]}}, "notes_on_the_results": {"notes": ["No lower state came from starting with parallel or opposed spins."]}, "run_times": {"relaxation_and_ground_state": ["The learned potential PET-MAD, first guess at the structure, which DFT may not use (10 atoms): 12 s on 4 vCPUs (Intel Xeon).", "r²SCAN single point, 10 runs: from 8 s (10 atoms, 64 k-points, spin-polarised) to 33 s (20 atoms, 98 k-points, spin-polarised, light settings) on 4 vCPUs, summing to 2.7 min.", "r²SCAN single point, 2 runs (20 atoms, spin-polarised, light settings): 14 s (98 k-points) and 19 s (144 k-points) on 16 vCPUs (AMD EPYC).", "r²SCAN relaxation, 2 runs (10 atoms): 6 s (324 k-points, 5 steps) and 11 s (576 k-points, 4 steps) on 16 vCPUs (AMD EPYC).", "r²SCAN single point with band energies (10 atoms, 507 k-points, bands at 169 k-points): 10 s on 16 vCPUs (AMD EPYC).", "r²SCAN single point with density of states (10 atoms, 162 k-points, 1,296-point k-mesh for the density of states): 20 s on 4 vCPUs (Intel Xeon).", "r²SCAN+SOC single point with density of states (10 atoms, 162 k-points, 1,296-point k-mesh for the density of states): 27 s on 16 vCPUs (AMD EPYC).", "Together these used 36 vCPU-minutes."]}}